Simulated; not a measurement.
{"formula": "Mg4Pt2In5", "space_group": "P2/m", "property": "optical response and colour of a metal", "method": {"name": "r²SCAN", "program": "dft", "known_error": "In our tests on 21 metals, its reflectance near 633 nm missed the measured one by 4 percentage points in the median, but by 19 to 28 in copper, TiN and AuAl₂, and in an earlier test by 38 in VN."}, "notes": ["The spectrum is that of independent particles, without local fields or spin–orbit coupling. The free electrons' damping isn't calculated, but taken as 0.1 eV. The transitions between bands are smeared by 0.1 eV, and their lifetimes, which would smooth peaks and dips, are left out.", "A reflectance is a flat surface's at normal incidence, and the colour is that of its mirror reflection in daylight. They and ε are means over polarisations. The film is free-standing and has that mean ε, and the sunlight is AM1.5G. The sphere is far smaller than the wavelength, and a value for a range is a mean over photon energy.", "The lowest plasmon is taken as the first energy at which ε₁ rises through zero with an ε₂ under 2, or under 5 if that zero is sharp. The strongest peak of energy loss can lie far higher. Over 8 eV ε₁ often grazes zero, so the plasmon can be many eV wide, and another zero could have counted. Its energy hasn't been tested against measurement."], "values": {"unscreened_plasma_energy_of_free_electrons_eV": 5.77, "least_unscreened_plasma_energy_over_polarisations_eV": 4.88, "polarisation_of_plasmon_and_onset": "in the direction in which the crystal conducts best", "lowest_plasmon_eV": 10.87, "interband_onset_eV": null, "reflectance_percent": {"450 nm": 77, "550 nm": 81, "633 nm": 82, "650 nm": 81}, "permittivity_at_633_nm": {"ε1": -27, "ε2": 20}, "interband_ε2": {"0.5 eV": 169, "0.75 eV": 92, "1 eV": 60, "1.25 eV": 40, "1.5 eV": 31, "2 eV": 19, "3 eV": 7.4, "5 eV": 3.0}, "plasmonic_quality_−ε1/ε2_at_633_nm": 1.3, "colour_CIELAB": {"L*": 92, "a*": -1, "b*": 3, "C*": 3}, "sunlight_absorbed_by_an_opaque_piece_percent": 19, "daylight_through_a_10_nm_film_percent": 20, "width_of_hyperbolic_range_eV": 0.0, "absorption_of_a_small_sphere_in_water_um2_per_um3": {"400 to 700 nm": 11, "700 to 1350 nm": 2.0}, "mean_interband_ε2_from_800_to_2500_nm": 70}, "structure": {"cell": {"a": 7.585, "b": 3.207, "c": 9.506, "beta": 92.62}, "sites": [["Mg", "2m", 0.3013, 0, 0.1453], ["Mg", "2m", 0.305, 0, 0.5641], ["Pt", "2n", 0.4144, 0.5, 0.3559], ["In", "1b", 0, 0.5, 0], ["In", "2n", 0.0398, 0.5, 0.3357], ["In", "2n", 0.349, 0.5, 0.8579]], "relaxed_in": "r²SCAN", "starting_structure": "a calculated one from the Alexandria database"}, "ground_state": {"method": "r²SCAN", "program": "dft", "energy_above_hull_meV_per_atom": 63, "magnetic_order": "none"}, "notes_on_the_results": {"notes": ["The free electrons' plasma energy is 5.77 eV (6.4 along b, 5.9 along a and 4.9 along c). The plasmon is given for light polarised in the direction in which the crystal conducts best. With the transitions between bands, the lowest plasmon lies at 10.87 eV, where that polarisation's ε₁ rises through zero and ε₂, with the free electrons' part, is 0.99.", "For light polarised in the direction in which the crystal conducts best, the ε₂ of the transitions between bands is already over 1 at 0.3 eV, the lowest energy that is looked at, so no onset is given. A clear window, in which it stays under 1 just above the plasmon, is looked for only where the plasmon lies under 5 eV.", "At 633 nm, by axis, ε is −29 + 25i at 33° from a, −28 + 10i along b and −22 + 26i at 35° from c. Depending on the polarisation, the reflectance runs from 76 to 88%, a contrast of 13 points by the unrounded values.", "The absorption of a small sphere of it in water has no strong, clear peak between 0.5 and 5 eV, but rises to 161 μm² per μm³ by 5 eV. The sphere's plasmon needs ε₁ near −3.5 and a small ε₂."]}, "run_times": {"this_property": ["r²SCAN single point with independent-particle optics (11 atoms, 252 k-points, 63-point k-mesh for the optics, 149 bands, k·p interpolation between the k-points): 39 s on 16 vCPUs (AMD EPYC)."]}}